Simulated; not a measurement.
{"formula": "C34H22N4O8", "space_group": "P-1", "property": "relaxed structure and formation energy", "method": {"name": "r²SCAN+rVV10", "program": "dft", "known_error": "On molecular and organic crystals with hydrogen in our tests, none with a Hubbard U, it put 14 formation energies 0.1 eV per atom below their measured enthalpies, and made volumes 5% too small, on average. Its competing phases and elements may have used any of our builds. Put on one zero, their energies agreed within 0.13 meV per atom in nine of ten, but about one magnetic run in fifty ended in another state."}, "notes": ["The hull is built from a list of measured and predicted phases of these elements, in the same method. Most of those were relaxed by a learned potential and then loosely by DFT, which in a few left the potential's cell as it was.", "The formation energy leaves out zero-point energy, which matters with so much hydrogen, and in our tests those of compounds rich in N–H bonds lay 0.06 to 0.19 eV per atom below their measured enthalpies.", "The cohesive energy is relative to free atoms, and not to free molecules.", "An organic compound can lie far above the hull and still keep, since its bonds change only over high barriers.", "The groups are judged by their atoms' distances, and leave out bonds to metals.", "A label such as C1 counts that element's sites, in the structure's order.", "The formation energy is relative to graphite, H₂ molecules, O₂ molecules and N₂ molecules.", "Our list of phases has no other structure of this formula, so none was compared.", "In a crystal of molecules, the gap in r²SCAN+rVV10 was typically 35 to 45% narrower than by G₀W₀ in our tests."], "structure": {"cell": {"a": 6.915, "b": 7.055, "c": 13.742, "alpha": 92.94, "beta": 103.09, "gamma": 106.07}, "sites": [["C", "2i", 0.0303, 0.1687, 0.2533], ["C", "2i", 0.0275, 0.306, 0.8994], ["C", "2i", 0.0767, 0.7865, 0.9465], ["C", "2i", 0.1349, 0.2387, 0.1009], ["C", "2i", 0.1324, 0.759, 0.0512], ["C", "2i", 0.1857, 0.2134, 0.2035], ["C", "2i", 0.1738, 0.8504, 0.8004], ["C", "2i", 0.2048, 0.4306, 0.6252], ["C", "2i", 0.2171, 0.6823, 0.2485], ["C", "2i", 0.2381, 0.3296, 0.948], ["C", "2i", 0.2887, 0.2924, 0.0453], ["C", "2i", 0.2829, 0.0966, 0.5186], ["C", "2i", 0.3387, 0.7946, 0.1062], ["C", "2i", 0.3605, 0.4627, 0.5621], ["C", "2i", 0.3819, 0.7567, 0.2051], ["C", "2i", 0.3929, 0.3052, 0.5082], ["C", "2i", 0.4692, 0.6562, 0.5535], ["H", "2i", 0.0601, 0.1485, 0.3321], ["H", "2i", 0.1049, 0.405, 0.7658], ["H", "2i", 0.1508, 0.8395, 0.4402], ["H", "2i", 0.2365, 0.644, 0.3247], ["H", "2i", 0.2968, 0.8816, 0.7612], ["H", "2i", 0.3472, 0.2353, 0.2419], ["H", "2i", 0.3538, 0.3752, 0.9055], ["H", "2i", 0.4483, 0.3032, 0.0827], ["H", "2i", 0.4418, 0.7794, 0.593], ["H", "2i", 0.4617, 0.8549, 0.0696], ["H", "2i", 0.4611, 0.2197, 0.7502], ["O", "2i", 0.0162, 0.3648, 0.582], ["O", "2i", 0.2259, 0.0479, 0.5938], ["O", "2i", 0.2789, 0.4831, 0.7191], ["O", "2i", 0.2539, 0.9716, 0.4379], ["N", "2i", 0.0223, 0.6554, 0.1975], ["N", "2i", 0.2282, 0.8303, 0.8971]], "relaxed_in": "r²SCAN+rVV10", "before_relaxation": {"source": "a measured one from the Crystallography Open Database", "space_group": "P-1", "cell": {"a": 7.084, "b": 7.253, "c": 13.933, "alpha": 90.68, "beta": 102.41, "gamma": 106.3}, "sites": [["C", "2i", 0.0175, 0.1594, 0.2455], ["C", "2i", 0.0206, 0.3073, 0.8966], ["C", "2i", 0.08, 0.7852, 0.9492], ["C", "2i", 0.123, 0.2353, 0.096], ["C", "2i", 0.1335, 0.7548, 0.0525], ["C", "2i", 0.1676, 0.2041, 0.1962], ["C", "2i", 0.1772, 0.8546, 0.8051], ["C", "2i", 0.1946, 0.4131, 0.6151], ["C", "2i", 0.2124, 0.679, 0.2459], ["C", "2i", 0.2247, 0.3279, 0.9441], ["C", "2i", 0.2722, 0.29, 0.039], ["C", "2i", 0.2927, 0.1031, 0.5179], ["C", "2i", 0.3324, 0.7848, 0.1044], ["C", "2i", 0.3567, 0.4555, 0.5575], ["C", "2i", 0.3725, 0.7472, 0.2012], ["C", "2i", 0.396, 0.309, 0.5065], ["C", "2i", 0.4625, 0.6445, 0.5511], ["H", "2i", 0.039, 0.133, 0.3127], ["H", "2i", 0.117, 0.412, 0.752], ["H", "2i", 0.165, 0.869, 0.4388], ["H", "2i", 0.236, 0.653, 0.3129], ["H", "2i", 0.287, 0.884, 0.77], ["H", "2i", 0.301, 0.22, 0.2261], ["H", "2i", 0.324, 0.369, 0.9057], ["H", "2i", 0.413, 0.3, 0.0708], ["H", "2i", 0.435, 0.749, 0.5841], ["H", "2i", 0.436, 0.832, 0.0729], ["H", "2i", 0.485, 0.231, 0.76], ["O", "2i", 0.0185, 0.3381, 0.5728], ["O", "2i", 0.2473, 0.047, 0.5929], ["O", "2i", 0.2557, 0.4679, 0.7067], ["O", "2i", 0.2588, 0.9909, 0.4371], ["N", "2i", 0.0239, 0.6541, 0.1996], ["N", "2i", 0.2296, 0.83, 0.8995]]}}, "values": {"formation_energy_eV_per_atom": -0.232, "energy_above_hull_meV_per_atom": 205, "cohesive_energy_eV_per_atom": 5.46, "band_gap_eV": 2.39, "gap_is_direct": true, "least_direct_gap_eV": 2.39, "density_g_per_cm3": 1.64, "volume_Å3_per_atom": 9.16, "magnetic_order": "none", "covalent_groups_of_non_metals_per_formula_unit": {"C12H9N2": 2, "C10H4O8": 1}, "dimensions_of_bonding": 0, "is_polar": false, "nearest_neighbours_Å": {"H–O": 1.01, "C–H": 1.08, "H–N": 1.11, "C–O": 1.22, "C–N": 1.32, "C–C": 1.36}, "neighbours": {"C1, C6, C10, C11, C13, C15 and C17": "1 H at 1.08 to 1.09 Å and 2 C at 1.36 to 1.43 Å (C–C–C 119 to 121°)", "C2 and C3": "1 N at 1.35 to 1.36 Å and 2 C at 1.41 to 1.44 Å", "C4, C5, C14 and C16": "3 C at 1.39 to 1.51 Å", "C7 and C9": "1 H at 1.08 Å, 1 N at 1.32 to 1.33 Å and 1 C at 1.39 to 1.40 Å (N–C–C 121 to 124°)", "C8 and C12": "2 O at 1.22 to 1.32 Å (124 to 125° apart) and 1 C at 1.49 to 1.51 Å", "H1, H4, H5, H6, H7, H8, H9, H10 and H11": "1 C at 1.08 to 1.09 Å", "H2": "1 N at 1.11 Å, facing 1 O at 1.48 Å (N–H···O 178°)", "H3": "1 O at 1.01 Å, facing 1 O at 1.54 Å (O–H···O 167°)", "O1, O2 and O3": "1 C at 1.22 to 1.27 Å", "O4": "1 H at 1.01 Å and 1 C at 1.32 Å", "N1": "1 H at 1.11 Å and 2 C at 1.33 and 1.36 Å (C–N–C 122°)", "N2": "2 C at 1.32 and 1.35 Å (118° apart)"}, "lowest_mixture_of_other_formulas": [{"formula": "C", "share_of_atoms": 0.478}, {"formula": "(NH4)2CO3·H2O", "space_group": "Pnma", "share_of_atoms": 0.375, "formation_energy_eV_per_atom": -0.855, "structure_is_from": "OQMD"}, {"formula": "NH3·H2O", "space_group": "Pbca", "share_of_atoms": 0.103, "formation_energy_eV_per_atom": -0.675}, {"formula": "H2O", "space_group": "R-3", "share_of_atoms": 0.044, "formation_energy_eV_per_atom": -1.067, "structure_is_from": "the Materials Project"}], "energy_above_that_mixture_meV_per_atom": 205}, "measured": ["Measured at an unlisted temperature: a = 7.084 Å, b = 7.253 Å, c = 13.933 Å, α = 90.68°, β = 102.41° and γ = 106.30° (Arora and Pedireddi, The Journal of organic chemistry, 2003; COD 4029821). The relaxed volume is 6.9% smaller. In the measured cell, the relaxed fractional coordinates put every atom but H within 0.24 Å of its measured place, and every H within 0.35 Å. A measured place of H is often rough, above all where it was found with X-rays, which hardly see H and put it too near the atom that it is bonded to."], "notes_on_the_results": {"notes": ["DFT reaches this structure both by itself and after a learned potential has taken the relaxation's first steps. No distortion of lower symmetry was looked for, except any that an order of spins or orbitals brings, so the crystal may be unstable against one.", "Its volume ends 7% smaller than in the measured structure from which it began. The calculation leaves out thermal and zero-point expansion.", "The strongest bonds, judged by their lengths, form separate C₁₂H₉N₂ and C₁₀H₄O₈ groups, and the shortest contact between those is H–O at 1.48 Å. Between atoms other than H it is O–O at 2.54 Å.", "No moments survive from a start with parallel spins.", "The band gap is direct, at the zone-boundary point k = (0.5, 0, 0). The valence bands are as high at the zone-boundary point k = (0.5, 0, −0.5), to within 0.01 eV. Here k is in the reciprocal axes of the conventional cell."]}, "run_times": {"relaxation_and_ground_state": ["The learned potential PET-MAD, first guess at the structure, which DFT may not use (68 atoms): 51 s on 4 vCPUs (AMD EPYC).", "r²SCAN+rVV10 single point, 2 runs (68 atoms, 18 k-points, spin-polarised): 12 to 35 s each on 16 vCPUs.", "r²SCAN+rVV10 relaxation, 5 runs (68 atoms): from 9 s (18 k-points, 2 steps) to 72 s (72 k-points, 2 steps) on 16 vCPUs, summing to 2.4 min.", "r²SCAN+rVV10 single point with band energies, 2 runs (68 atoms, 18 k-points): 12 s (bands at 32 k-points) and 27 s (bands at 72 k-points) on 16 vCPUs (AMD EPYC).", "Together these used 64 vCPU-minutes."]}}